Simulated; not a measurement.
{"formula": "GdAlO3", "space_group": "Pnma", "property": "a calculation that gave no result", "of": {"calculation": "a search for hops corrected by DFT", "settings": {"ion": "Gd", "by": "interstitial", "directions": 1}}, "method": {"name": "a search for hops corrected by DFT, for the crystal as relaxed in r²SCAN", "program": "UPET 0.3.1, and the DFT code"}, "notes": ["The remaining notes are on the crystal's structure and ground state.", "The gap in r²SCAN is typically 20 to 30% too narrow, by our tests.", "r²SCAN can choose the wrong magnetic order, or give one to a crystal that really has none."], "structure": {"cell": {"a": 5.307, "b": 7.444, "c": 5.247}, "sites": [["Gd", "4c", 0.0396, 0.25, 0.4911], ["Al", "4a", 0, 0, 0], ["O", "4c", 0.4849, 0.25, 0.5742], ["O", "8d", 0.2147, 0.5395, 0.7152]], "relaxed_in": "r²SCAN", "starting_structure": "a measured one from the Crystallography Open Database"}, "ground_state": {"method": "r²SCAN", "program": "dft", "energy_above_hull_meV_per_atom": 0, "magnetic_order": "antiferromagnetic"}, "notes_on_the_results": {"notes": ["No barrier is given for interstitial Gd, since one candidate hop's saddle wasn't reached or wasn't sought, and the learned potential's rough energy halfway along it leaves open that this hop gives a lower path. The search ran in the learned potential PET-OMat, in a supercell of 80 atoms that repeats every 10.5 Å, with the crystal's lattice held. The interstitial is made by adding Gd³⁺, against a uniform background charge. A real interstitial may take a lower charge than that. As the potential relaxes it in this supercell, without DFT, the interstitial can rest in several forms. Form A is at (0.17, 0.75, 0.35), with 6 O at 2.13 to 2.39 Å, 2 more O at 2.70 Å and 4 Al at 2.82 to 2.86 Å. Form B, which is 0.47 eV higher, is a pair of Gd atoms 2.48 Å apart that share one Gd site. In r²SCAN, form A is the lowest, and form B is 0.82 eV higher. Energies are counted from the interstitial's lowest form, and the potential's values, in the same supercell, are in brackets. Those values, all of the potential's other figures below and the lengths of the hops come from structures that the potential relaxed and DFT didn't. The interstitial's hops calculated in r²SCAN are one from form A to form A, in which 2 atoms move together, by 3.70 and 1.37 Å, with its saddle at 1.60 eV (1.38); one from form B to form B, in which 3 atoms move together, by 1.25, 1.25 and 1.24 Å, at 2.02 eV (1.05); one from form A to form A, in which 2 atoms move together, by 2.45 and 1.37 Å, at 2.29 eV (1.40). The potential's own energies, on structures that it relaxed and DFT didn't, give 1.05 eV in this supercell. Taken as they stand, DFT's give a path along a at 1.60 eV. That figure fails a check, so it may be far off, and doesn't count as a value. The potential's own figures are also in doubt, since the top of a hop that may decide the barrier changes from 1.40 to 0.22 eV between supercells of 80 and 320 atoms. So large a fall of the potential's barrier probably isn't an effect of the cell's size. In 16 of 18 such falls that we tested, the saddle had slid off as it was relaxed again in the larger cell. Within one search, any second potential only recalculates the energies, with no atom moved, and its figures aren't given here."]}, "run_times": {"this_calculation": ["The learned potential PET-OMat, relaxations and nudged elastic bands for an interstitial's hops, then single points of the smaller cell in MACE-MPA-0 (81 atoms, at least 6 paths, minima and saddles relaxed again with 321 atoms): 21 min on 16 vCPUs (AMD EPYC).", "The learned potential PET-OMat, finite-difference Hessian to precondition DFT's steps, 5 runs (81 atoms): 49 to 85 s each on 4 vCPUs (AMD EPYC), summing to 6.1 min.", "r²SCAN single point, 28 runs (81 atoms, 1 k-point, spin-polarised, charged cell): 38 to 52 s each on 4 vCPUs, summing to 21 min.", "Together these used 7.4 vCPU-hours."]}}